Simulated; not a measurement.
{"formula": "LiTl3O4", "space_group": "I-42m", "property": "orbital make-up of the electronic states", "method": {"name": "r²SCAN, with Löwdin's projections of the states", "program": "our DFT code", "known_error": "In our tests on 61 crystals, our DFT code and VASP agreed within 0.05 eV on a centre and 1 point on a share nine times in ten, but another choice of orbitals often changes a share by 10 to 60% of itself, and typically moves a centre by 0.1 eV, or by 0.3 for an early metal's d and 0.7 for a metal's p."}, "notes": ["Our DFT code projects the states on free atoms' orbitals, made orthogonal by Löwdin's method, and our own script averages over energy, so counts and shares are approximate.", "A shell's centre is the mean energy of the middle 80% of its filled states, over all its element's atoms, and its marks are the means around their 10% and 90% points. Its count includes its share of the bonds, so a formally empty shell has one too.", "What a shell has below the lowest energy that is counted, as in the 2s bands of N, O and F, is left out, so its count can be short.", "Energies are from the valence-band top, and states are counted down to −12 eV, or −17 for Tl 6s. A shell may have gaps between its marks, so its centre is a mean and needn't be a level. Weight in a distant band can pull a mark far out, and the centre too.", "The shares of the highest filled and the lowest empty state are means over any states that are degenerate with them. Those within 0.3 eV can differ, since a flatter band nearby can outweigh that state.", "The rest of the states lies in shells that aren't named, such as most elements' outer s, or in no orbital, as between the atoms. Most metals' empty p shells aren't projected on, so their neighbours' counts and shares take in part of that weight.", "These states are calculated without spin–orbit coupling, which would split Tl 6p."], "caution": "The crystal's structure or ground state is in some doubt; see the notes after the results.", "structure": {"cell": {"a": 5.138, "c": 9.999}, "sites": [["Li", "2a", 0, 0, 0], ["Tl", "2b", 0, 0, 0.5], ["Tl", "4d", 0, 0.5, 0.25], ["O", "8i", 0.2127, 0.2127, 0.131]], "relaxed_in": "r²SCAN", "starting_structure": "a calculated one from the Alexandria database"}, "values": {"filled_shells": {"Tl 6s": {"electrons_per_atom": 1.1, "centre_eV": -5.57, "lower_mark_eV": -6.8, "upper_mark_eV": -0.8}, "Tl 6p": {"electrons_per_atom": 0.8, "centre_eV": -3.91, "lower_mark_eV": -7.6, "upper_mark_eV": -2.1}, "O 2p": {"electrons_per_atom": 4.9, "centre_eV": -3.3, "lower_mark_eV": -6.6, "upper_mark_eV": -1.8}}, "shares_within_0.3_eV_of_the_valence_band_top_percent": {"O 2p": 61, "Tl 6s": 27, "Tl 6p": 7, "the rest": 5}, "shares_within_0.3_eV_of_the_conduction_band_bottom_percent": {"O 2p": 52, "Tl 6s": 25, "Tl 6p": 15, "the rest": 8}, "shares_of_the_highest_filled_state_percent": {"O 2p": 62, "Tl 6s": 27, "Tl 6p": 6, "the rest": 4}, "shares_of_the_lowest_empty_state_percent": {"O 2p": 54, "Tl 6s": 21, "Tl 6p": 16, "the rest": 8}}, "ground_state": {"method": "r²SCAN", "program": "our DFT code", "energy_above_hull_meV_per_atom": 106, "magnetic_order": "none"}, "notes_on_the_results": {"notes": ["The remaining notes are on the crystal's structure and ground state.", "In r²SCAN, a gap as narrow as this crystal's is often half the real one, or less."]}, "run_times": {"this_property": ["Our DFT code, r²SCAN single point with density of states (8 atoms, 7×7×7 k-mesh, 12×12×12 k-mesh for the density of states): 12 s on 16 vCPUs (Intel Xeon)."]}}